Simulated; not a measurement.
{"formula": "Sn2P2Se6", "space_group": "P2_1/c", "property": "relaxed structure and ground state", "method": {"name": "HSEsol", "program": "dft", "in_general": "The crystal is relaxed with density functional theory in a plane-wave PAW code, using HSEsol, a hybrid of PBEsol with a quarter of exact exchange at short range, with spin. DFT starts from a learned potential's guess (PET-MAD or PET-OMat) where that lies near the starting structure, and from the starting structure too where the guess goes far. A few collinear magnetic orders are tried wherever a moment survives, and the relaxation keeps the starting symmetry unless such an order lowers it. All this is at 0 K, for perfectly ordered crystals, without zero-point energy, spin–orbit coupling, a Hubbard U or long-range dispersion forces. Here r²SCAN relaxes each crystal first and searches its magnetic orders. HSEsol then relaxes it again on a coarser k-mesh, and its energy is corrected to the usual mesh by the change that r²SCAN shows between the two. In HSE06, where we tested it, that leaves an error of about 2 meV per atom in an insulator, and up to 20 in a metal. Where both functionals give a crystal no moments and a gap of over 0.15 eV, and r²SCAN shows that the coarser mesh displaces its structure, that is corrected in the same way.", "caveats": ["HSEsol keeps HSE06's screening length, which HSE06's authors chose partly by its agreement with 13 solids' measured band gaps, and this crystal may have been among them."]}, "notes": ["Its formula, as written here, counts as 2 formula units."], "caution": "Some of these results are doubtful; see the notes after them.", "structure": {"cell": {"a": 6.766, "b": 7.732, "c": 11.732, "beta": 124.73}, "sites": [["Sn", "4e", 0.2362, 0.1324, 0.2805], ["P", "4e", 0.1242, 0.6036, 0.0681], ["Se", "4e", 0.1036, 0.1921, 0.9409], ["Se", "4e", 0.2936, 0.6933, 0.9653], ["Se", "4e", 0.3807, 0.0106, 0.7702]], "relaxed_in": "HSEsol", "starting_structure": "a measured one from the Crystallography Open Database", "before_relaxation": {"space_group": "P2_1/c", "cell": {"a": 6.81, "b": 7.679, "c": 11.706, "beta": 124.47}, "sites": [["Sn", "4e", 0.2158, 0.1251, 0.254], ["P", "4e", 0.1249, 0.6062, 0.0649], ["Se", "4e", 0.1083, 0.1916, 0.944], ["Se", "4e", 0.2862, 0.6979, 0.9585], ["Se", "4e", 0.3787, 0.0075, 0.7693]]}}, "values": {"volume_Å3_per_atom": 25.22, "density_g_per_cm3": 5.09, "formation_energy_eV_per_atom": -0.29, "band_gap_eV": 1.63, "least_direct_gap_eV": 1.82, "magnetic_order": "none"}, "measured": ["Measured at an unlisted temperature: a = 6.810 Å, b = 7.679 Å, c = 11.706 Å and β = 124.47° (Soviet Physics, Crystallography 33, 761, 1988; COD 1540830). The relaxed volume is 0.1% smaller. In the measured cell, the relaxed fractional coordinates put every atom within 0.27 Å of its measured place."], "notes_on_the_results": {"notes": ["Relaxed Sn₂P₂Se₆ (its formula unit is taken as SnPSe₃): space group P2_1/c, 20 atoms in the primitive cell, 25.22 Å³ per atom, 5.09 g/cm³", "Neighbours: Sn has 7 Se at 2.85 to 3.39 Å [1 more Se at 3.58 Å]. P has 3 Se (2 at 2.17 and 1 at 2.20 Å) and 1 P at 2.21 Å. Se1 has 1 P at 2.17 Å and 2 Sn at 2.85 and 3.39 Å. Se2 has 1 P at 2.20 Å and 3 Sn (1 at 2.90, 1 at 3.20 and 1 at 3.35 Å). Se3 has 1 P at 2.17 Å and 2 Sn at 2.95 and 3.17 Å. The shortest Sn–P distance is 3.63 Å.", "DFT ends in this structure from the starting structure. From a learned potential's guess it ends in another form, which isn't clearly lower. The other start was tried in r²SCAN alone.", "Formation energy: −0.290 eV per atom, from grey Sn (space group Fd-3m), black P (space group Cmce; measured enthalpies usually start from red P or else from white P, which lies higher) and trigonal Se (space group P3_121).", "Magnetism: no moments.", "r²SCAN had relaxed the crystal to 27.00 Å³ per atom.", "Band gap (HSEsol): 1.63 eV, indirect, from a point near k = (0, 0.33, 0) to a point near k = (0.4, 0, −0.71). The least direct gap is 1.82 eV, at a point near k = (0.41, 0, −0.7). On this structure r²SCAN's gap is 1.35 eV, and its least direct gap is 1.52 eV. Here k is in the reciprocal axes of the conventional cell."]}, "run_times": {"this_calculation": ["r²SCAN single point, 3 runs (20 atoms): from 17 s (72 k-points) to 18 s (24 k-points, spin-polarised) on 16 vCPUs, summing to 52 s.", "r²SCAN single point, 2 runs (20 atoms): 6 s (12 k-points) and 21 s (24 k-points, spin-polarised) on 4 vCPUs (AMD EPYC).", "r²SCAN relaxation, 4 runs (20 atoms): from 12 s (72 k-points, 2 steps) to 51 s (24 k-points, 9 steps) on 16 vCPUs (AMD EPYC), summing to 93 s.", "HSEsol relaxation (20 atoms, 12 k-points, 9 steps): 19 min on 16 vCPUs (Intel Xeon).", "r²SCAN single point with band energies, 3 runs (20 atoms, 24 k-points): from 15 s (bands at 47 k-points) to 19 s (bands at 45 k-points) on 16 vCPUs, summing to 50 s.", "HSEsol single point with band energies (20 atoms, 36 k-points, bands at 4 k-points): 3.1 min on 32 vCPUs (AMD EPYC).", "Together these used 7.6 vCPU-hours."]}}